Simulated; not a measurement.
{"fragment": "Al(CH3)F", "formula": "AlCH3F", "face": "RhAl(110)", "about": "Part of a network of reactions for the thermal atomic layer deposition of RhAl on itself. The slab was cut from the crystal at rev-vdW-DF2's lattice (a = 2.990 Å), and is 6.4 Å thick, with its lowest 50% of atoms held and Al and Rh outermost. In rev-vdW-DF2 it had the lowest surface energy of 8 endings of 5 low-index faces that aren't polar, each in its smallest cell, at chemical potentials midway between those of the film's equilibria with its two neighbouring solids. In rev-vdW-DF2's tests of this slab with Cl, CO and an adatom, a finer k-mesh than the energies' moved an energy of adsorption by up to 0.04 eV (2.3%), a wider cell (where the site was the same) by 0.009 eV (0.5%), and more held layers by 0.06 eV (3.7%), where the percentages are of those energies' mean size.", "method": "Plane-wave PAW DFT. rev-vdW-DF2 made the structures and vibrations, from starts that learned potentials proposed, and r²SCAN+rVV10, optB88-vdW and RPBE are single points on those structures. optB88-vdW is close kin to rev-vdW-DF2, so their agreement shows little, and RPBE has no dispersion, so it binds large fragments too weakly. A star marks what is adsorbed. Each fragment is alone in its cell on a clean face, where a film that grows is crowded and rough. Energies are electronic, with no zero-point energy unless they say so. The slab is Al32Rh32, with its lowest 32 atoms held, in a cell of 1.01 nm² by 25 Å, with a dipole correction. Its k-mesh is 2×2 shifted for structures and 3×3 for energies, which are extrapolated from a Gaussian smearing of 0.2 eV. Each energy had a search for lower electronic states. rev-vdW-DF2's also tested for a magnet, and the other methods have spin only where it found one. Free molecules and solids were relaxed in rev-vdW-DF2 too, in cells and meshes of their own, and each method has one cutoff for them and the slab. Atoms count as bonded within 1.22 times the sum of their covalent radii plus 0.1 Å, and hollows of different stacking aren't told apart. Wavenumbers are with the slab held still, so by the reduced mass the stretch of a bond to one of its atoms is too low, by up to about half where that atom is much the lighter.", "search": "The learned potential PET-MAD relaxed 112 starts, which were made by docking it at random sites. It then tried 64 changes to the lowest. Another learned potential relaxed 144 more starts. DFT relaxed 4 of the proposed structures.", "known_errors": ["Against 9 binding energies of H, O and small molecules on Ru, Rh and Ir, derived from measurements, the mean absolute error was 0.33 eV (29% of the mean size) in rev-vdW-DF2, 0.49 (43%) in r²SCAN+rVV10, 0.33 (29%) in optB88-vdW and 0.29 (25%) in RPBE. In rev-vdW-DF2, all of them were too strong. RPBE's error is mostly that of NH₃ and two alkanes, which it binds too weakly or not at all. In rev-vdW-DF2, 7 differences between them of over 0.2 eV (0.61 on average) were 25% off, and 100% had the right sign. So rev-vdW-DF2 missed our pass mark (0.2 eV and 25%, with differences under 50% off and 85% right in sign). Trends between faces are barely tested. No measured case had a halogen, a precursor or a large ligand, or was on Mo or a compound.", "In all 26 whole reactions that were checked against tabulated enthalpies (of metal halides, carbonyls and RuO₄), all four methods put the way from the gaseous precursor to the film too far uphill, by a mean 1.6 to 1.9 eV a molecule (47% to 57% of the mean size). Their spread doesn't show this error, and how it's shared among the steps is unknown.", "A random 75 early fragments were searched again, about three times as hard and from another seed. In rev-vdW-DF2 that found a state over 0.1 eV lower (3% of a mean formation energy) in 6 of them, by at most 0.8 eV. The larger ones among them had had about 50 to 65 starts on PET-MAD, where later ones have 112."], "first_starts_that_became_something_else_on_PET-MAD": {"AlF* + CH3*": 3}, "formation_energy_eV": {"reaction": "Al(solid) + CH4(g) + HF(g) → Al(CH3)F* + H2(g)", "rev-vdW-DF2": -2.47, "r²SCAN+rVV10": -2.6, "optB88-vdW": -2.69, "RPBE": -1.84, "range": "0.85 eV, 35% of their mean size (0.22 eV without RPBE)", "signs": "agree"}, "in_rev-vdW-DF2": {"bonded": "Al to 2 Al and 2 Rh; F to 1 Al", "bonds_to_the_slab_Å": {"Al1–Rh(s)": [2.56, 2.56], "Al1–Al(s)": [2.74, 3.02], "F6–Al(s)": [1.92]}, "own_bonds_Å": {"Al1–C2": 1.95, "C2–H3": 1.1, "C2–H4": 1.1, "C2–H5": 1.1, "Al1–F6": 1.83}, "bader_charge_e": 0.37, "bader_charges_e": {"Al1": 2.03, "C2": -0.73, "H3": 0.01, "H4": 0.01, "H5": 0.01, "F6": -0.96}, "work_function_eV": {"clean": 5.05, "with_it": 4.99}, "d_band_centre_of_the_bonded_atoms_when_clean_eV": -1.61, "largest_move_of_a_slab_atom_Å": 0.22, "poses_and_their_eV_above_it_on_the_structures_mesh": [["Al to 2 Al and 2 Rh; F to 1 Al", 0.0], ["Al to 2 Al and 2 Rh; C to 1 Rh", 0.55]], "structure_Å": "Al1 0.00 0.00 1.95; C2 -0.64 0.45 3.73; H3 0.14 0.97 4.31; H4 -1.52 1.11 3.69; H5 -0.92 -0.46 4.28; F6 1.49 -1.06 2.09; Al(s) 1.72 -1.22 0.19; Al(s) -1.85 1.31 -0.05; Rh(s) 0.75 1.27 -0.14; Rh(s) -0.95 -1.13 -0.14"}, "run_times": ["a search for a fragment's poses with the learned potential PET-MAD (70 atoms): 334 s on 16 vCPUs (Intel Xeon).", "relaxations with a learned potential, and not DFT (70 atoms): 17 s on one shared H100.", "rev-vdW-DF2 relaxation of a slab, 5 runs (64 to 70 atoms): 21 to 503 s each on 16 vCPUs (AMD EPYC, Intel Xeon).", "rev-vdW-DF2 single point on a slab, with a search for lower electronic states, 3 runs (64 to 70 atoms): 12 to 180 s each on 16 vCPUs (AMD EPYC).", "r²SCAN+rVV10 single point on a slab, with a search for lower electronic states, 2 runs (64 to 70 atoms): 72 to 127 s each on 16 vCPUs (AMD EPYC).", "optB88-vdW single point on a slab, with a search for lower electronic states, 2 runs (64 to 70 atoms): 21 to 81 s each on 16 vCPUs (AMD EPYC, Intel Xeon).", "RPBE single point on a slab, with a search for lower electronic states, 2 runs (64 to 70 atoms): 18 to 57 s each on 16 vCPUs (AMD EPYC, Intel Xeon).", "rev-vdW-DF2 force constants of an adsorbate by finite differences in the DFT code (70 atoms): 353 s on 16 vCPUs (AMD EPYC)."]}